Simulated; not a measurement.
{"formula": "Ag2MgP2S6", "space_group": "C2/c", "property": "lattice thermal conductivity", "of": {"temperature_K": 300}, "method": {"name": "the phonons' Boltzmann equation with three-phonon, four-phonon and isotope scattering, and wave-like tunnelling between branches, on forces from r²SCAN+rVV10", "program": "The DFT code, phono3py 4.13 and FourPhonon 1.3, with our own scripts for the force constants", "known_error": "In our test of r²SCAN+rVV10 near 300 K on 14 crystals of layers or chains, and none of molecules, it was typically a factor of 1.4 from the measured value, and mostly too high."}, "notes": ["The crystal is taken as perfectly ordered, and any mixing of its elements on one kind of site, as in a solid solution, would usually lower the conductivity, and greatly if their masses differ widely.", "The conductivity is a mean over directions, for the perfect lattice as it is at 0 K, whether or not that survives to this temperature.", "The force constants were fitted to the forces in 70 randomly displaced supercells, with Born charges found by perturbation theory with r²SCAN.", "Across weak bonds the value is the least sure: in three layered crystals, other random supercells moved it by 11 to 24%, and the ratio of the best direction to the worst by up to 37%.", "The strongest bonds set the cubic forces' share, which says little of a loosely held atom.", "The carriers' medians are weighted by the heat that each mode carries, and that of the free path needn't be the product of the other two. These medians follow whichever modes still carry the heat, so more scattering can raise them.", "The carriers' speed along a direction is only its part that way, and the figures that name no direction are of the mean.", "Branches are counted from the lowest at each wavevector.", "The phonons' mesh has 270 wavevectors, and a listed mode's share of the heat is that of all its equivalent wavevectors together. The modes nearest Γ also stand for the longer waves that the mesh misses, so their shares, and those of the lowest frequencies, depend on the mesh. The four-phonon rates are sampled at random, so the lifetime and share of a mode that is scattered mostly that way can be far off.", "Tunnelling between branches is in the conductivity, and is left out of the shares of the heat and of the medians.", "An element's sites are numbered in the order in which the structure lists them.", "Wavevectors q are in the reciprocal axes of the conventional cell.", "The remaining notes are on the crystal's structure and ground state.", "r²SCAN+rVV10 puts Cu's and Ag's filled d levels too high, so such a compound's gap is typically 0.6 to 1.1 eV too narrow, and can close."], "caution": "Some of these results are doubtful; see the notes after them.", "structure": {"cell": {"a": 6.327, "b": 10.947, "c": 13.342, "beta": 98.8}, "sites": [["Ag", "8f", 0.0412, 0.0821, 0.3651], ["Mg", "4e", 0, 0.4176, 0.25], ["P", "8f", 0.0302, 0.2507, 0.835], ["S", "8f", 0.0648, 0.4169, 0.6198], ["S", "8f", 0.1483, 0.1126, 0.618], ["S", "8f", 0.1508, 0.2768, 0.1226]], "relaxed_in": "r²SCAN+rVV10", "starting_structure": "a calculated one from the Materials Project"}, "values": {"conductivity_W_per_m_K": 1.5, "conductivity_by_axis_W_per_m_K": {"a": 2.1, "b": 1.8, "c": 0.61}, "principal_conductivities_W_per_m_K": [0.58, 1.8, 2.1], "isotopically_pure_conductivity_W_per_m_K": 1.5, "conductivity_in_100_nm_grains_W_per_m_K": 1.1, "conductivity_by_axis_within_one_100_nm_grain_W_per_m_K": {"a": 1.5, "b": 1.4, "c": 0.46}, "frequency_below_which_heat_is_carried_in_100_nm_grains_cm-1": {"50%": 45, "90%": 146}, "percent_of_heat_by_the_lowest_three_branches_in_100_nm_grains": 28, "lattice_thermal_diffusivity_mm2_per_s": 0.88, "isochoric_heat_capacity_MJ_per_m3_K": 1.72, "heat_carriers": {"median_free_path_nm": 26, "median_speed_km_per_s": 2.3, "median_lifetime_ps": 11, "percent_of_heat_capacity_that_carries_half_the_heat": 0.48}, "heat_carriers_along_the_best_direction": {"median_speed_km_per_s": 1.8, "median_lifetime_ps": 14, "percent_of_heat_capacity_that_carries_half_the_heat": 0.23}, "heat_carriers_along_the_worst_direction": {"median_speed_km_per_s": 1.3, "median_lifetime_ps": 9.6, "percent_of_heat_capacity_that_carries_half_the_heat": 0.21}, "frequency_below_which_heat_is_carried_cm-1": {"50%": 35, "90%": 138}, "percent_of_heat_by_frequency_cm-1": {"0 to 20": 10, "20 to 40": 47, "40 to 60": 20, "60 to 80": 7, "80 to 100": 1, "100 to 120": 2, "120 to 140": 4, "140 to 160": 3, "160 to 180": 0, "180 to 200": 1, "over 200": 5}, "percent_of_heat_by_branch": {"1": 5, "2": 8, "3": 25, "4": 11, "5": 13, "6": 10, "7 to 66": 28}, "modes_that_carry_the_most_heat": [{"branch": 3, "at": "q = (1/9, 1/5, 0)", "equivalent_wavevectors": 4, "frequency_cm-1": 25, "speed_km_per_s": 2.7, "lifetime_ps": 49, "percent_of_heat": 5.1}, {"branch": 3, "at": "q = (1/9, 1/5, −1/3)", "equivalent_wavevectors": 4, "frequency_cm-1": 27, "speed_km_per_s": 2.5, "lifetime_ps": 49, "percent_of_heat": 5.0}, {"branch": 5, "at": "q = (1/9, 0, −1/3)", "equivalent_wavevectors": 2, "frequency_cm-1": 33, "speed_km_per_s": 4.1, "lifetime_ps": 25, "percent_of_heat": 4.3}, {"branch": 3, "at": "q = (1/9, 1/5, 1/3)", "equivalent_wavevectors": 4, "frequency_cm-1": 28, "speed_km_per_s": 2.4, "lifetime_ps": 49, "percent_of_heat": 4.0}, {"branch": 2, "at": "q = (0, 1/5, 1/3)", "equivalent_wavevectors": 4, "frequency_cm-1": 22, "speed_km_per_s": 2.4, "lifetime_ps": 25, "percent_of_heat": 2.7}, {"branch": 2, "at": "q = (1/9, 0, 0)", "equivalent_wavevectors": 2, "frequency_cm-1": 17, "speed_km_per_s": 2.7, "lifetime_ps": 46, "percent_of_heat": 2.6}, {"branch": 6, "at": "q = (1/9, 0, 0)", "equivalent_wavevectors": 2, "frequency_cm-1": 33, "speed_km_per_s": 4.2, "lifetime_ps": 18, "percent_of_heat": 2.5}, {"branch": 6, "at": "q = (0, 1/5, 0)", "equivalent_wavevectors": 2, "frequency_cm-1": 34, "speed_km_per_s": 5.1, "lifetime_ps": 12, "percent_of_heat": 2.4}], "heat_capacity_weighted_anharmonic_linewidth_percent_of_frequency": 6.2, "that_linewidth_without_four_phonon_scattering_percent": 2.3, "cubic_forces_at_classical_thermal_displacements_percent_of_harmonic": 18, "four_phonon_percent_of_heat_carrying_phonons_scattering": 28, "tunnelling_percent_of_conductivity": 12}, "ground_state": {"method": "r²SCAN+rVV10", "program": "dft", "energy_above_hull_meV_per_atom": 0, "magnetic_order": "none"}, "notes_on_the_results": {"notes": ["The direction of the lowest principal value lies along the normal to a and b.", "The conductivity would be 74% higher without four-phonon scattering, and unchanged in the relaxation-time approximation. The rise without four-phonon scattering is more than those collisions' share suggests, partly since it rests on modes with little other scattering, which are sampled coarsely.", "Our own correction for the longest sound waves, which phono3py's mesh samples poorly, gives 12% of the conductivity.", "The grains' walls are taken to scatter every phonon. The conductivity in grains includes 0.18 W/(m K) of tunnelling, which was calculated again with the walls' scattering added to the modes' widths. The values by axis within one grain include tunnelling.", "Tunnelling isn't calculated again for the mean values without four-phonon scattering and with one isotope of each element, but is held at 0.18 W/(m K).", "By the fitted force constants, the lowest optical mode at Γ is 23 cm⁻¹, moving the atoms mostly along c, with 99% of its kinetic energy on Ag; and the lowest mode of the waves that double the cell, at q = (0, 0, 1/2), is 17 cm⁻¹, with 47% of its kinetic energy on Ag, 37% on S (12% on S2 and 12% on S1) and 12% on P. Under 40 cm⁻¹ the fit can be off by tens of cm⁻¹, and can hide a weak instability. A mode can be low because its atoms are heavy, so these shares needn't show which atom is held most loosely.", "At 300 K its phonons are strongly damped. Heat then also shifts their frequencies, which is left out, and can change the value by a third or more.", "A separate calculation of its harmonic spectrum, by frozen waves, found no imaginary mode at its own wavevectors.", "The remaining notes are on the crystal's structure and ground state.", "The crystal's relaxation moved far from the starting structure."]}, "run_times": {"this_property": ["Drawing of randomly displaced supercells: 2 s on 4 vCPUs (Intel Xeon).", "r²SCAN+rVV10 single point, 74 runs: from 9 s (66 atoms, 6 k-points) to 2.9 min (110 atoms, 12 k-points) on 16 vCPUs, summing to 41 min.", "r²SCAN DFPT permittivity and Born charges with their ground state (22 atoms, 32 k-points, further k-points of its own for the field's response): 72 s on 4 vCPUs (AMD EPYC 9R45).", "phono3py and FourPhonon, phonon Boltzmann transport with three-phonon scattering and randomly sampled four-phonon processes, after a fit of force constants to given forces (22 atoms, 270 three-phonon q-points): 6.5 min on 16 vCPUs (AMD EPYC).", "Together these used 13 vCPU-hours."]}}